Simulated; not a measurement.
{"formula": "LaCrSe3", "space_group": "Pnma", "property": "orbital make-up of the electronic states", "method": {"name": "r²SCAN, with Löwdin's projections of the states", "program": "our DFT code", "known_error": "In our tests on 61 crystals, our DFT code and VASP agreed within 0.05 eV on a centre and 1 point on a share nine times in ten, but another choice of orbitals often changes a share by 10 to 60% of itself, and typically moves a centre by 0.1 eV, or by 0.3 for an early metal's d and 0.7 for a metal's p."}, "notes": ["Our DFT code projects the states on free atoms' orbitals, made orthogonal by Löwdin's method, and our own script averages over energy, so counts and shares are approximate.", "A shell's centre is the mean energy of the middle 80% of its filled states, over all its element's atoms, and its marks are the means around their 10% and 90% points. Its count includes its share of the bonds, so a formally empty shell has one too.", "The shares of the highest filled and the lowest empty state are means over any states that are degenerate with them. Those within 0.3 eV can differ, since a flatter band nearby can outweigh that state.", "The rest of the states lies in shells that aren't named, such as most elements' outer s, or in no orbital, as between the atoms. Most metals' empty p shells aren't projected on, so their neighbours' counts and shares take in part of that weight.", "The d shell of La is wide enough to take in part of the neighbours' states, so its weight in the filled states can be too high.", "The f shell of La is empty in the free atom, so its count is mixed in from other states, and its weight in the filled states depends much on the projection.", "r²SCAN puts the empty f levels of La too low, so their share of the lowest empty states can be too high.", "These states are calculated without spin–orbit coupling, which would split Se 4p.", "The remaining notes are on the crystal's structure and ground state.", "r²SCAN can choose the wrong magnetic order, or give one to a crystal that really has none."], "caution": "The crystal's structure or ground state is in some doubt; see the notes after the results.", "values": {"filled_shells": {"La 5d": {"electrons_per_atom": 1.8, "centre_eV": null, "lower_mark_eV": null, "upper_mark_eV": -1.9}, "La 4f": {"electrons_per_atom": 0.2, "centre_eV": -2.27, "lower_mark_eV": -4.0, "upper_mark_eV": -1.0}, "Cr 3d": {"electrons_per_atom": 4.7, "centre_eV": -2.63, "lower_mark_eV": -4.9, "upper_mark_eV": -1.4}, "Se 4p": {"electrons_per_atom": 4.6, "centre_eV": -3.18, "lower_mark_eV": -5.0, "upper_mark_eV": -1.4}}, "shares_within_0.3_eV_of_the_valence_band_top_percent": {"Se 4p": 84, "Cr 3d": 6, "La 5d": 3, "La 4f": 3, "the rest": 4}, "shares_within_0.3_eV_of_the_conduction_band_bottom_percent": {"La 5d": 38, "Cr 3d": 34, "Se 4p": 15, "La 4f": 5, "the rest": 8}, "shares_of_the_highest_filled_state_percent": {"Se 4p": 83, "La 5d": 8, "Cr 3d": 4, "La 4f": 1, "the rest": 4}, "shares_of_the_lowest_empty_state_percent": {"La 5d": 56, "Cr 3d": 21, "Se 4p": 11, "La 4f": 4, "the rest": 8}}, "structure": {"cell": {"a": 8.256, "b": 3.997, "c": 13.824}, "sites": [["La", "4c", 0.091, 0.25, 0.1717], ["Cr", "4c", 0.3394, 0.25, 0.9482], ["Se", "4c", 0.1931, 0.25, 0.788], ["Se", "4c", 0.3396, 0.25, 0.5054], ["Se", "4c", 0.487, 0.25, 0.1066]], "relaxed_in": "r²SCAN", "starting_structure": "a calculated one from the Materials Project"}, "ground_state": {"method": "r²SCAN", "program": "our DFT code", "energy_above_hull_meV_per_atom": 0, "magnetic_order": "antiferromagnetic"}, "notes_on_the_results": {"notes": ["Part of La 5d lies far down, among the s bands, which pull its lower mark down to −12.0 eV, and can pull its centre too, which comes out at −4.11 eV, so neither is given as a value.", "Energies are from the valence-band top, and states are counted down to −12 eV, or −17 for La 5d, Cr 3d and Se 4p. A shell may have gaps between its marks, so its centre is a mean and needn't be a level. Weight in a distant band can pull a mark far out, and the centre too.", "The remaining notes are on the crystal's structure and ground state.", "Without a U, the gap in r²SCAN of a compound with moments on an open d shell can be several times too narrow."]}, "run_times": {"this_property": ["Our DFT code, r²SCAN single point with density of states (40 atoms, 72 k-points, 224-point k-mesh for the density of states, spin-polarised): 7.3 min on 16 vCPUs (AMD EPYC)."]}}